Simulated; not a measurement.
{"material": "P-6m2 MoC(10-10) on Fm-3m Rh(110)", "family": "joints between two conductors", "design": {"substrate": "Rh", "film": "MoC", "fit": 1}, "method": "One abrupt interface between two stoichiometric slabs in vacuum, at 0 K, with the film strained to the substrate. Indices are on the axes of each space group's standard setting. Each crystal was relaxed beforehand in r²SCAN+rVV10 in VASP. The learned potential PET-MAD ranked its faces and endings, and with D3 chose the arrangement, and but for magnetic metals and some other magnets set the film's thinning and inner displacements and each slab's far face, which DFT holds as they are. r²SCAN+rVV10 in our DFT code (PAW, 480 eV, dipole correction) relaxed up to 6 Å on each side of the interface, and the same atoms of each slab alone, for up to three pairs of endings. The values are those of the pair with the highest work of separation less the cost of its two cuts, which is the potential's less what the bare slabs gain in DFT.", "check_against_measurements": {"summary": "The works were compared with published values for 30 pairs. The 6 pairs of solid elements, whose values rest on estimated surface energies, were 0.27 J/m² off (root mean square), but the 24 of a metal on a carbide, nitride or boride, mostly measured as liquid drops and then raised by 28% (the median by which the solid metals' calculated surface energies exceed their liquids' measured surface tensions), were 1.3 J/m² too high on average, and their differences hardly beat predicting none (1.15 against 1.26 J/m²). The work functions of 41 faces, nearly all of elements, were 0.31 eV off, and 0.11 eV too low on average. Works between other compounds, and the distance, are unchecked. About a fifth of the library was added after this comparison: most of its magnets, ordered alloys and semimetals, every crystal of over 24 atoms, and those with Pr, Nd or a noble gas.", "properties": {"work of separation": {"bar": "missed, with an error in a change of 1.18 J/m², against a bar of 0.45 and 1.44 for predicting no change", "least_change_taken_as_resolved": "1.45 J/m²"}, "contact potential": {"bar": "missed, with an error in a change of 0.41 eV, against a bar of 0.30 and 0.82 for predicting no change", "least_change_taken_as_resolved": "0.45 eV"}}}, "warnings": ["Nothing tests how far the two crystals would react in time, or whether this interface could be grown. Other faces, endings or oxygen contents can give very different values."], "substrate": {"formula": "Rh", "space_group": "Fm-3m", "lattice_lengths_A": [3.795, 3.795, 3.795], "face": "(110)", "cells_in_the_ending": 1, "outer_planes_before_relaxing": "Rh, Rh at 1.3 Å, Rh at 2.7 Å", "bare_work_function_eV": 4.54}, "film": {"formula": "MoC", "space_group": "P-6m2", "lattice_lengths_A": [2.909, 2.909, 2.82], "face": "(10-10)", "cells_in_the_ending": 1, "outer_planes_before_relaxing": "C, Mo at 0.8 Å, C at 2.5 Å", "on_the_relaxed_bare_face": "each element's outermost atom lies at a depth of 0.0 Å for C and 0.6 Å for Mo", "note": "The lattice lengths are the unstrained crystal's, and the bare levels the strained film's.", "bare_work_function_eV": 5.34}, "fit": "6 cells of MoC(10-10) on 5 of Rh(110), with [1-21-6] along [1-11], in 50.9 Å² and 105 atoms; the film is strained by +4.1% and −0.7% in the plane and −1.1% along its normal", "values": {"work_of_separation_J_per_m2": 4.68, "shortest_distance_across_A": 1.91, "contact_potential_eV": 0.79}, "standard_errors": {}, "definitions": {"work_of_separation_J_per_m2": "The energy to part the interface into two relaxed slabs, with the film still strained.", "shortest_distance_across_A": "The shortest distance between an atom of the substrate and one of the film.", "contact_potential_eV": "The film's work function less the substrate's, on the bare faces that join."}, "search": ["the learned potential PET-MAD, with D3's dispersion, relaxed 32 placings, and has a work of separation of 4.66 J/m² for this one", "MoC ends, before relaxing and in one cell of its face, in C, Mo at 0.8 Å, C at 2.5 Å"], "other_endings": [], "bonding": "shortest distance across 1.91 Å (C–Rh, the film's atom first); contacts within 1.17 times their covalent radii and 0.7 Å of both atoms' shortest: C–Rh 13.8 per nm² at 1.91–2.33 Å, Mo–Rh 5.9 per nm² at 2.61–2.74 Å", "structure": {"cell_A": [[-5.366, 3.794, 0.0], [-2.683, -7.589, 0.0], [0.0, 0.0, 36.0]], "symbols": "Rh Rh Rh Rh Rh Rh Rh Rh Rh Rh Rh Rh Rh Rh Rh Rh Rh Rh Rh Rh Rh Rh Rh Rh Rh Rh Rh Rh Rh Rh Rh Rh Rh Rh Rh Rh Rh Rh Rh Rh Rh Rh Rh Rh Rh Mo C Mo C Mo C Mo C Mo C Mo C Mo C Mo C Mo C Mo C Mo C Mo C Mo C Mo C Mo C Mo C Mo C Mo C Mo C Mo C Mo C Mo C Mo C Mo C Mo C Mo C Mo C Mo C Mo C Mo C", "substrate_atoms": 45, "positions_from_the_learned_potential_A": [[-5.36, -3.8, 6.56], [-4.02, -1.9, 7.76], [-2.68, -3.79, 9.12], [-4.02, -1.9, 10.49], [-5.37, -3.79, 11.79], [-4.03, -1.89, 13.14], [-5.36, -3.8, 14.47], [-4.03, -1.85, 15.81], [-5.35, -3.76, 17.08], [-5.36, -0.0, 6.56], [-4.02, 1.9, 7.76], [-2.68, 0.0, 9.12], [-4.02, 1.9, 10.49], [-5.37, 0.0, 11.79], [-4.03, 1.9, 13.13], [-5.37, 0.01, 14.46], [-4.0, 1.87, 15.78], [-5.41, 0.01, 17.11], [-2.68, -3.8, 6.56], [-1.34, -1.9, 7.76], [-5.36, 0.0, 9.12], [-1.34, -1.9, 10.49], [-2.68, -3.79, 11.79], [-1.35, -1.9, 13.13], [-2.69, -3.79, 14.53], [-1.39, -1.91, 15.8], [-2.74, -3.81, 17.26], [-2.68, -0.0, 6.56], [-4.02, -5.69, 7.76], [-8.05, -3.79, 9.12], [-4.02, -5.69, 10.49], [-2.68, 0.0, 11.79], [-4.02, -5.69, 13.13], [-2.68, 0.0, 14.48], [-3.99, -5.69, 15.79], [-2.62, 0.17, 17.14], [-8.04, -3.8, 6.56], [-6.71, -1.9, 7.76], [-5.36, -3.79, 9.12], [-6.71, -1.9, 10.49], [0.0, 0.0, 11.79], [-6.71, -1.91, 13.15], [-5.36, 3.78, 14.52], [-6.71, -1.89, 15.82], [-5.36, 3.54, 17.21], [-5.54, -1.89, 29.44], [-3.53, -2.52, 28.78], [-4.2, -1.25, 27.05], [-2.19, -1.89, 26.22], [-5.54, -1.89, 24.55], [-3.53, -2.52, 23.72], [-4.21, -1.26, 22.06], [-2.17, -1.91, 21.26], [-2.85, -0.64, 19.61], [-3.48, -2.59, 18.79], [-1.52, -3.15, 29.44], [-4.87, 0.01, 28.78], [-5.54, 1.28, 27.05], [-3.53, 0.64, 26.22], [-1.52, -3.15, 24.55], [-4.87, 0.01, 23.72], [-5.53, 1.27, 22.07], [-3.53, 0.64, 21.26], [-4.2, 1.91, 19.54], [-4.83, -0.02, 18.94], [-4.2, -4.42, 29.44], [-2.19, -5.05, 28.78], [-2.86, -3.78, 27.05], [-6.21, -0.62, 26.22], [-4.2, -4.42, 24.55], [-2.19, -5.05, 23.72], [-2.86, -3.79, 22.06], [-6.21, -0.63, 21.24], [-1.49, -3.14, 19.58], [-2.21, -4.99, 18.82], [-4.2, 1.91, 29.44], [-2.19, 1.27, 28.78], [-5.54, -5.05, 27.05], [-3.53, -5.68, 26.22], [-4.2, 1.91, 24.55], [-2.19, 1.27, 23.72], [-5.54, -5.05, 22.06], [-3.55, -5.66, 21.27], [-4.2, -4.43, 19.55], [-2.2, 1.21, 18.83], [-2.86, -6.95, 29.44], [-6.21, -3.79, 28.78], [-6.88, -2.52, 27.05], [-4.87, -3.15, 26.22], [-2.86, -6.95, 24.55], [-6.21, -3.79, 23.72], [-6.87, -2.52, 22.06], [-4.87, -3.16, 21.21], [-5.54, -1.9, 19.51], [-6.32, -3.78, 18.78], [-2.86, -0.62, 29.44], [-0.85, -1.26, 28.78], [-1.52, 0.01, 27.05], [-4.87, 3.17, 26.22], [-2.86, -0.62, 24.55], [-0.84, -1.26, 23.72], [-1.52, 0.01, 22.07], [-4.85, 3.16, 21.25], [-2.87, -6.92, 19.63], [-0.82, -1.19, 18.83]], "relaxed_positions_A": [[-5.36, -3.8, 6.56], [-4.02, -1.9, 7.76], [-2.68, -3.79, 9.12], [-4.02, -1.9, 10.49], [-5.37, -3.79, 11.79], [-4.02, -1.9, 13.15], [-5.36, -3.79, 14.47], [-4.02, -1.85, 15.82], [-5.36, -3.75, 17.09], [-5.36, -0.0, 6.56], [-4.02, 1.9, 7.76], [-2.68, 0.0, 9.12], [-4.02, 1.9, 10.49], [-5.37, 0.0, 11.79], [-4.02, 1.9, 13.14], [-5.36, 0.0, 14.46], [-4.0, 1.87, 15.78], [-5.39, 0.02, 17.12], [-2.68, -3.8, 6.56], [-1.34, -1.9, 7.76], [-5.36, 0.0, 9.12], [-1.34, -1.9, 10.49], [-2.68, -3.79, 11.79], [-1.34, -1.9, 13.14], [-2.68, -3.79, 14.51], [-1.36, -1.91, 15.81], [-2.74, -3.82, 17.24], [-2.68, -0.0, 6.56], [-4.02, -5.69, 7.76], [-8.05, -3.79, 9.12], [-4.02, -5.69, 10.49], [-2.68, 0.0, 11.79], [-4.02, -5.69, 13.15], [-2.67, -0.0, 14.47], [-4.0, -5.69, 15.8], [-2.61, 0.14, 17.12], [-8.04, -3.8, 6.56], [-6.71, -1.9, 7.76], [-5.36, -3.79, 9.12], [-6.71, -1.9, 10.49], [0.0, 0.0, 11.79], [-6.71, -1.91, 13.15], [-5.36, 3.79, 14.51], [-6.7, -1.88, 15.82], [-5.35, 3.57, 17.19], [-5.56, -1.89, 29.45], [-3.55, -2.52, 28.78], [-4.22, -1.25, 27.06], [-2.2, -1.89, 26.22], [-5.56, -1.89, 24.56], [-3.54, -2.52, 23.73], [-4.22, -1.26, 22.06], [-2.19, -1.9, 21.25], [-2.86, -0.63, 19.61], [-3.49, -2.59, 18.82], [-1.54, -3.15, 29.45], [-4.89, 0.01, 28.78], [-5.56, 1.27, 27.06], [-3.55, 0.64, 26.22], [-1.53, -3.15, 24.56], [-4.89, 0.01, 23.73], [-5.55, 1.27, 22.07], [-3.54, 0.64, 21.26], [-4.22, 1.91, 19.56], [-4.87, -0.01, 18.95], [-4.22, -4.42, 29.45], [-2.21, -5.05, 28.78], [-2.88, -3.78, 27.06], [-6.23, -0.62, 26.22], [-4.22, -4.42, 24.56], [-2.2, -5.05, 23.73], [-2.87, -3.79, 22.07], [-6.22, -0.63, 21.24], [-1.52, -3.14, 19.59], [-2.23, -4.99, 18.87], [-4.22, 1.91, 29.45], [-2.21, 1.27, 28.78], [-5.56, -5.05, 27.06], [-3.55, -5.68, 26.22], [-4.22, 1.91, 24.56], [-2.2, 1.27, 23.73], [-5.56, -5.05, 22.06], [-3.56, -5.67, 21.27], [-4.2, -4.43, 19.56], [-2.23, 1.21, 18.84], [-2.88, -6.95, 29.45], [-6.23, -3.79, 28.78], [-6.9, -2.52, 27.06], [-4.89, -3.15, 26.22], [-2.88, -6.95, 24.56], [-6.23, -3.79, 23.73], [-6.89, -2.52, 22.06], [-4.89, -3.16, 21.21], [-5.56, -1.89, 19.53], [-6.34, -3.77, 18.78], [-2.88, -0.62, 29.45], [-0.87, -1.26, 28.78], [-1.53, 0.01, 27.06], [-4.89, 3.17, 26.22], [-2.88, -0.62, 24.56], [-0.86, -1.26, 23.73], [-1.54, 0.01, 22.08], [-4.88, 3.16, 21.24], [-2.89, -6.93, 19.63], [-0.83, -1.18, 18.85]], "largest_force_eV_per_A": 0.065}, "run_times": ["structure search with the learned potential PET-MAD and D3 (105 atoms): 110 s on 16 vCPUs (Intel Xeon).", "r²SCAN+rVV10 relaxation of a slab in our DFT code, 3 runs (45 to 105 atoms): 36 to 193 s each on 16 vCPUs (AMD EPYC).", "r²SCAN+rVV10 single point of a slab in our DFT code, 3 runs (45 to 105 atoms): 37 to 248 s each on 16 vCPUs (AMD EPYC)."]}